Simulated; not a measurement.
{"formula": "FrEuPS4", "space_group": "P2_1/m", "property": "Mössbauer parameters", "of": {"nucleus": "151Eu"}, "method": {"name": "r²SCAN+rVV10", "program": "dft", "known_error": "In our tests its isomer shifts missed 26 measured ones by 1.3 mm/s on average, of a range of 14."}, "notes": ["The parameters are for atoms at rest. Velocities are for the γ ray of 21.54 keV. The coupling is eQVzz, for the ground level's tabulated quadrupole moment Q of +903 mb (Stone, IAEA, INDC(NDS)-0833, 2021).", "The isomer shift is against EuF₃, from the density at the nucleus by a straight line that is fitted to the measured shifts of 26 sites. It spreads the shifts of Eu(II) about half as widely again as they are measured. For Eu(III) it has held only in oxides and a fluoride. Beside Cl and Br, r²SCAN left that ion partly divalent, and its shift 4 mm/s too low. We haven't compared this nucleus's calculated couplings with measured ones.", "Spin–orbit coupling is left out, which can move the gradients at and beside Eu. In our tests it moved some heavy elements' by next to nothing, and Bi's in Bi₂Se₃ by over half.", "The gradients are those of the magnetic state, whose order, uneven filling of the orbitals or slight distortion can give a site a gradient or an asymmetry that the structure's symmetry forbids.", "The remaining notes are on the crystal's structure and ground state.", "Nearly all the compounds of Fr from which the hull is built are copies of like elements' compounds, so a missing competing phase is likelier than usual.", "r²SCAN can make the volume of a compound of divalent Eu 5% too small.", "r²SCAN puts europium's filled 4f states too high, so the real gap may be much wider than r²SCAN's.", "The ground state's two gaps alone don't show whether spin–orbit coupling has inverted the bands.", "With spin–orbit coupling a gap in r²SCAN+rVV10 is usually too narrow, unless the bands are inverted, so it needn't be nearer the real one than the gap without.", "r²SCAN+rVV10 can choose the wrong magnetic order, or give one to a crystal that really has none."], "caution": "The crystal's structure or ground state is in some doubt; see the notes after the results.", "values": {"sites": {"Eu": {"isomer_shift_mm_per_s": -12.8, "quadrupole_coupling_mm_per_s": -11.2, "Vzz_1e21_V_per_m2": -8.91, "asymmetry": 0.54, "Vzz_axis": "at 31° to its shortest bond (to S)"}}}, "structure": {"cell": {"a": 6.239, "b": 6.776, "c": 9.799, "beta": 111.51}, "sites": [["Fr", "2e", 0.1792, 0.25, 0.4159], ["Eu", "2e", 0.2854, 0.25, 0.969], ["P", "2e", 0.6721, 0.25, 0.8127], ["S", "2e", 0.8574, 0.25, 0.0348], ["S", "2e", 0.8788, 0.25, 0.6944], ["S", "4f", 0.4657, 0.0045, 0.7709]], "relaxed_in": "r²SCAN+rVV10", "starting_structure": "a guess, made by putting other elements into another crystal's structure, with its cell estimated from like compounds, by learned potentials and a fit to DFT's volumes"}, "ground_state": {"method": "r²SCAN+rVV10", "program": "dft", "energy_above_hull_meV_per_atom": 0, "magnetic_order": "ferromagnetic", "kind_of_order_is_decided_in_this_method": false}, "notes_on_the_results": {"notes": ["No hyperfine field is given, since in our tests at Eu and Gd its contact part was 3 to 8 times the whole measured field.", "The remaining notes are on the crystal's structure and ground state.", "The magnetic order is undecided, since the lowest states are too close to rank with confidence."]}, "run_times": {"this_property": ["r²SCAN+rVV10 single point with electric field gradients (14 atoms, 96 k-points, spin-polarised): 46 s on 16 vCPUs (Intel Xeon)."]}}